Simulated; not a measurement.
{"formula": "Mn3InC", "space_group": "Pm-3m", "property": "relaxed structure and formation energy", "method": {"name": "r²SCAN", "program": "dft", "known_error": "On magnetic metals in our tests, it missed measured formation enthalpies by 0.08 eV per atom and volumes by 2% on average."}, "notes": ["A learned potential took the relaxation's first steps, and DFT finished it. No distortion of lower symmetry was looked for, except any that an order of spins or orbitals brings, so the crystal may be unstable against one.", "The hull is built from a list of measured and predicted phases of these elements, in the same method. Most of those were relaxed by a learned potential and then loosely by DFT, which in a few left the potential's cell as it was.", "In our tests the cohesive energies of 22 transition metals missed by 0.4 eV per atom on average, and a compound carries its elements' errors in proportion.", "The states at the Fermi level are averaged over about 0.1 eV.", "Our list of phases has no other structure of this formula, so none was compared.", "r²SCAN can give a metal moments that are too large, or that the real one lacks, and can choose the wrong order.", "r²SCAN's large moments on Mn made several metals' volumes over 5% too large in our tests."], "caution": "Some of these results are doubtful; see the notes after them.", "structure": {"cell": {"a": 4.085}, "sites": [["Mn", "3c", 0, 0.5, 0.5], ["In", "1a", 0, 0, 0], ["C", "1b", 0.5, 0.5, 0.5]], "relaxed_in": "r²SCAN", "before_relaxation": {"source": "a calculated one from the Materials Project", "space_group": "Pm-3m", "cell": {"a": 3.949}, "sites": [["Mn", "3c", 0, 0.5, 0.5], ["In", "1a", 0, 0, 0], ["C", "1b", 0.5, 0.5, 0.5]]}}, "values": {"formation_energy_eV_per_atom": -0.112, "energy_above_hull_meV_per_atom": 0, "cohesive_energy_eV_per_atom": 4.05, "band_gap_eV": 0.0, "states_at_fermi_level_per_eV_per_atom": 0.47, "unenhanced_sommerfeld_coefficient_mJ_per_K2_per_mol_of_atoms": 1.1, "density_g_per_cm3": 7.1, "volume_Å3_per_atom": 13.63, "magnetic_order": "antiferromagnetic", "kind_of_order_is_decided_in_this_method": false, "net_moment_μB_per_formula_unit": 0.0, "dimensions_of_bonding": 3, "is_polar": false, "nearest_neighbours_Å": {"Mn–C": 2.04, "Mn–In": 2.89}, "neighbours": {"Mn": "2 C at 2.04 Å (180° apart), 8 Mn at 2.89 Å and 4 In at 2.89 Å", "In": "12 Mn at 2.89 Å [cuboctahedron]", "C": "6 Mn at 2.04 Å [CMn₆ octahedron]"}, "lowest_mixture_of_other_formulas": [{"formula": "Mn2C", "space_group": "Pnnm", "share_of_atoms": 0.5, "formation_energy_eV_per_atom": -0.077, "structure_is_by_analogy": true}, {"formula": "Mn2In3", "space_group": "P-3m1", "share_of_atoms": 0.333, "formation_energy_eV_per_atom": -0.052, "structure_is_by_analogy": true}, {"formula": "Mn4C", "space_group": "Pm-3m", "share_of_atoms": 0.167, "formation_energy_eV_per_atom": -0.076, "structure_is_from": "our own calculations"}], "energy_above_that_mixture_meV_per_atom": -43}, "notes_on_the_results": {"notes": ["The formation energy is relative to antiferromagnetic δ-Mn (lower in r²SCAN than its usual form), tetragonal In and graphite.", "The relaxed crystal is itself among the listed phases, one from the Materials Project, and the Materials Project or the COD lists a sample in its space group.", "The magnetic order is undecided, since the lowest states are too close to rank with confidence.", "In its magnetic order, a distortion strains the crystal by up to 1.9% and shifts atoms by up to 0.02 Å, which is averaged out in the structure that is given."]}, "run_times": {"relaxation_and_ground_state": ["r²SCAN single point, 10 runs (spin-polarised): from 4 s (5 atoms, 500 k-points, light settings) to 52 s (10 atoms, 216 k-points, light settings) on 4 vCPUs, summing to 2.5 min.", "r²SCAN single point (10 atoms, 864 k-points, spin-polarised): 16 s on 16 vCPUs (AMD EPYC).", "r²SCAN relaxation (5 atoms, 686 k-points, spin-polarised, 8 steps): 1.7 min on 4 vCPUs (Intel Xeon).", "r²SCAN relaxation (10 atoms, 294 k-points, spin-polarised, 6 steps): 26 s on 16 vCPUs (AMD EPYC).", "r²SCAN single point with band energies (10 atoms, 864 k-points, bands at 165 k-points, spin-polarised): 27 s on 16 vCPUs (AMD EPYC).", "Together these used 35 vCPU-minutes."]}}